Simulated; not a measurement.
{"material": "amorphous Mg₁O₀.₇₃N₀.₁₈ on 4H-SiC", "family": "amorphous insulators on GaN and silicon carbide", "design": {"channel": "4H-SiC", "host": "Mg", "guest": null, "share": 0.5, "nitrogen": 0.2}, "what": "one cell of amorphous Mg₁O₀.₇₃N₀.₁₈", "formula": "Mg71N12O53", "method": "Quenched from the melt with the learned potential PET-MAD, which also gave the vibrations, and relaxed with its cell in r²SCAN (our DFT code). The gap with vibrations is from one snapshot, so its difference from the gap at rest is noisy. A gap is at Γ. It passes over one filled level for every 20 anions, and up to as many empty ones that are spread over fewer than ten atoms. The optical permittivity is from r²SCAN in VASP.", "check_against_measurements": {"summary": "Barriers for holes were compared with 18 photoemission values from three groups, mostly of simple oxides on GaN. A change of insulator within one group's values was 0.63 eV off, against 1.03 eV for predicting no change, but among the metal oxides alone it was hardly better than predicting no change. Barriers for electrons failed the same check (1.6 eV off, no better than no change), and oxynitrides, the interface's own dipole and the other properties are unchecked.", "properties": {"barrier for holes": {"bar": "missed, with an error in a change of 0.63 eV, where 0.5 was allowed and predicting no change gives 1.03", "least_change_taken_as_resolved": "0.65 eV"}}, "failed": {"barrier for electrons": "an error in a change of 1.63 eV, against a bar of 0.50 and 1.60 for predicting no change"}}, "known_limit": "Against 12 measured cases on GaN and SiC, ten of this method's conduction edges were within about 0.8 eV, as often high as low. MgO's was about 3 eV too low, and that of an oxide of Al and Ti 1.5 eV too high. So a change in the barrier for electrons between insulators was no better than predicting none.", "caveats": ["By our own rule, a cell is partly crystallised if its cations' strongest Bragg peak is over half a perfect crystal's. Glassy ones have 0.15 to 0.4 of it, and some lie between.", "The hybrid's gaps of these glasses can miss those of real films by about 2 eV either way. Silica's is 9.9 eV against a measured 8.9 (Afanas'ev and Stesmans, 2000), and MgO's barriers on GaN are 2.3 eV for holes and 0.1 for electrons, against a measured 1.2 and 2.8 (Supardan and colleagues, 2019)."], "quench_ps": 13.8, "partly_crystallised": false, "density_g_cm3": 2.795, "optical_permittivity_zz": 3.405, "gap_ev": {"r2scan": 2.081, "hse06": 2.781, "dielectric_dependent_pbe0": 3.835, "dielectric_dependent_pbe0_with_vibrations": 3.614}, "cations": {"Mg": {"anions_around": 4.225, "median_bond_angstrom": 2.032}}, "largest_force_left_ev_angstrom": 0.033, "structure_from_learned_potential": {"lattice_angstrom": [[11.83, 0.0, 0.0], [0.0, 11.83, 0.0], [0.0, 0.0, 11.83]], "sites_fractional": [["Mg", 0.4644, 0.9128, 0.3195], ["O", 0.3155, 0.7887, 0.8977], ["Mg", 0.5541, 0.1101, 0.2398], ["O", 0.6525, 0.0822, 0.6136], ["O", 0.8872, 0.2763, 0.252], ["Mg", 0.3625, 0.9464, 0.8651], ["O", 0.3461, 0.838, 0.3968], ["Mg", 0.2097, 0.3193, 0.0255], ["Mg", 0.7726, 0.2264, 0.8584], ["O", 0.3931, 0.0443, 0.2388], ["N", 0.0537, 0.5908, 0.503], ["Mg", 0.5667, 0.1016, 0.7555], ["Mg", 0.8049, 0.0377, 0.694], ["Mg", 0.8995, 0.8504, 0.173], ["O", 0.1186, 0.0625, 0.1812], ["O", 0.5951, 0.6792, 0.0499], ["Mg", 0.8452, 0.7513, 0.3603], ["Mg", 0.7673, 0.1759, 0.1333], ["N", 0.4816, 0.6387, 0.7963], ["Mg", 0.1703, 0.9479, 0.071], ["N", 0.8565, 0.02, 0.137], ["O", 0.9218, 0.3793, 0.5499], ["Mg", 0.6193, 0.3574, 0.3555], ["O", 0.549, 0.8195, 0.5614], ["Mg", 0.0854, 0.4234, 0.5517], ["N", 0.1242, 0.6317, 0.0172], ["O", 0.9069, 0.7648, 0.03], ["N", 0.1489, 0.2499, 0.6798], ["O", 0.9804, 0.7325, 0.2606], ["Mg", 0.6155, 0.5349, 0.8394], ["Mg", 0.7735, 0.4378, 0.1996], ["Mg", 0.2166, 0.6444, 0.548], ["O", 0.8864, 0.2045, 0.732], ["Mg", 0.8573, 0.454, 0.971], ["O", 0.1398, 0.3878, 0.1649], ["O", 0.4948, 0.9467, 0.7457], ["Mg", 0.3719, 0.6083, 0.3109], ["Mg", 0.2198, 0.5365, 0.1453], ["Mg", 0.2705, 0.1365, 0.1817], ["Mg", 0.2167, 0.821, 0.2983], ["Mg", 0.974, 0.9536, 0.4891], ["Mg", 0.508, 0.9861, 0.5689], ["Mg", 0.886, 0.1148, 0.3028], ["Mg", 0.224, 0.7332, 0.7687], ["Mg", 0.3764, 0.5215, 0.9138], ["O", 0.9878, 0.1189, 0.4364], ["Mg", 0.3039, 0.1293, 0.7072], ["Mg", 0.3953, 0.1231, 0.3927], ["Mg", 0.6048, 0.7581, 0.1925], ["O", 0.723, 0.8656, 0.9483], ["Mg", 0.9814, 0.3507, 0.1385], ["O", 0.2983, 0.0499, 0.0074], ["Mg", 0.2667, 0.7208, 0.0401], ["Mg", 0.871, 0.932, 0.9744], ["Mg", 0.2655, 0.9186, 0.5241], ["Mg", 0.1636, 0.0909, 0.9048], ["Mg", 0.4441, 0.3399, 0.2125], ["O", 0.346, 0.2616, 0.1006], ["O", 0.7078, 0.2878, 0.4869], ["O", 0.874, 0.6115, 0.6684], ["Mg", 0.7942, 0.2981, 0.6289], ["Mg", 0.8726, 0.5562, 0.5109], ["O", 0.7772, 0.4777, 0.3604], ["O", 0.227, 0.0063, 0.7806], ["O", 0.3019, 0.7824, 0.6264], ["N", 0.2057, 0.5592, 0.7116], ["Mg", 0.6549, 0.1345, 0.4559], ["Mg", 0.0072, 0.1615, 0.6123], ["Mg", 0.589, 0.3919, 0.5919], ["Mg", 0.5286, 0.5352, 0.0908], ["O", 0.8242, 0.9077, 0.4254], ["O", 0.9727, 0.4423, 0.8452], ["Mg", 0.3826, 0.4354, 0.4601], ["Mg", 0.2133, 0.3514, 0.3119], ["O", 0.2373, 0.1888, 0.3443], ["Mg", 0.0737, 0.6357, 0.3488], ["O", 0.4398, 0.1858, 0.8231], ["Mg", 0.6456, 0.5853, 0.3924], ["N", 0.7961, 0.2987, 0.0132], ["Mg", 0.4041, 0.9451, 0.1045], ["Mg", 0.7134, 0.8231, 0.5435], ["O", 0.5729, 0.924, 0.1903], ["N", 0.0447, 0.9642, 0.9489], ["O", 0.2161, 0.6511, 0.2745], ["O", 0.5454, 0.0196, 0.4085], ["Mg", 0.83, 0.4934, 0.7631], ["Mg", 0.3886, 0.564, 0.6685], ["Mg", 0.6516, 0.9074, 0.8107], ["Mg", 0.9839, 0.6404, 0.1145], ["O", 0.2511, 0.4111, 0.8967], ["O", 0.0814, 0.222, 0.9708], ["O", 0.5478, 0.4664, 0.4562], ["Mg", 0.2525, 0.3861, 0.727], ["Mg", 0.4471, 0.7356, 0.472], ["Mg", 0.7208, 0.9484, 0.2855], ["O", 0.4219, 0.3975, 0.6639], ["Mg", 0.5054, 0.3372, 0.7981], ["O", 0.7642, 0.8694, 0.696], ["Mg", 0.0388, 0.6219, 0.674], ["O", 0.7169, 0.1195, 0.2971], ["O", 0.4992, 0.2414, 0.3374], ["Mg", 0.6333, 0.9817, 0.0325], ["Mg", 0.2306, 0.2183, 0.518], ["O", 0.5219, 0.6885, 0.3203], ["O", 0.7057, 0.0717, 0.8419], ["O", 0.3638, 0.5965, 0.4953], ["N", 0.3417, 0.0797, 0.5497], ["O", 0.4934, 0.9162, 0.9702], ["Mg", 0.6248, 0.3258, 0.0372], ["N", 0.048, 0.7668, 0.7668], ["Mg", 0.1226, 0.0684, 0.3468], ["O", 0.5218, 0.4276, 0.9402], ["Mg", 0.88, 0.7624, 0.7288], ["Mg", 0.1222, 0.5243, 0.8792], ["N", 0.6809, 0.3785, 0.74], ["O", 0.5845, 0.1515, 0.0732], ["Mg", 0.4829, 0.7462, 0.9402], ["Mg", 0.0004, 0.0955, 0.0658], ["Mg", 0.0706, 0.9369, 0.7658], ["N", 0.6025, 0.4122, 0.1847], ["O", 0.369, 0.5883, 0.0689], ["O", 0.2745, 0.8482, 0.1446], ["O", 0.3464, 0.4482, 0.2871], ["O", 0.9046, 0.4984, 0.1215], ["O", 0.1268, 0.9167, 0.4173], ["O", 0.7656, 0.5731, 0.8969], ["O", 0.9701, 0.0017, 0.6477], ["Mg", 0.8533, 0.3376, 0.4054], ["Mg", 0.4588, 0.7885, 0.699], ["O", 0.2245, 0.3772, 0.4762], ["Mg", 0.0242, 0.2854, 0.815], ["Mg", 0.7505, 0.7096, 0.9927], ["Mg", 0.4283, 0.1645, 0.9924], ["O", 0.7567, 0.678, 0.4727], ["Mg", 0.0449, 0.7706, 0.9364], ["O", 0.7566, 0.7909, 0.2307]]}, "structure_after_r2scan": {"lattice_angstrom": [[11.357, -0.303, -0.273], [-0.303, 12.07, -0.198], [-0.273, -0.198, 11.899]], "sites_fractional": [["Mg", 0.4301, 0.9157, 0.3152], ["O", 0.3325, 0.7926, 0.9102], ["Mg", 0.5556, 0.1079, 0.2396], ["O", 0.6603, 0.0806, 0.6225], ["O", 0.8946, 0.2775, 0.2565], ["Mg", 0.3671, 0.9437, 0.8537], ["O", 0.3285, 0.8161, 0.3951], ["Mg", 0.2215, 0.3154, 0.0207], ["Mg", 0.7869, 0.2369, 0.8736], ["O", 0.3822, 0.049, 0.2412], ["N", 0.0454, 0.5904, 0.4877], ["Mg", 0.5723, 0.0966, 0.7651], ["Mg", 0.8192, 0.0421, 0.7029], ["Mg", 0.8875, 0.8751, 0.1652], ["O", 0.0937, 0.0608, 0.1873], ["O", 0.5887, 0.6758, 0.0501], ["Mg", 0.8511, 0.7671, 0.3562], ["Mg", 0.7668, 0.1867, 0.1397], ["N", 0.4859, 0.6453, 0.7969], ["Mg", 0.1535, 0.9485, 0.0785], ["N", 0.8353, 0.0304, 0.1049], ["O", 0.9523, 0.3368, 0.5659], ["Mg", 0.6353, 0.3545, 0.3717], ["O", 0.549, 0.8182, 0.5522], ["Mg", 0.0972, 0.4371, 0.5563], ["N", 0.1121, 0.6396, 0.9967], ["O", 0.9007, 0.779, 0.0297], ["N", 0.1675, 0.2414, 0.6877], ["O", 0.9908, 0.7538, 0.2599], ["Mg", 0.6154, 0.5401, 0.8463], ["Mg", 0.7957, 0.4336, 0.2143], ["Mg", 0.2194, 0.6574, 0.5343], ["O", 0.8913, 0.2009, 0.7474], ["Mg", 0.8751, 0.4733, 0.9848], ["O", 0.1427, 0.3772, 0.1533], ["O", 0.4967, 0.9376, 0.7408], ["Mg", 0.3563, 0.5991, 0.2569], ["Mg", 0.1802, 0.5311, 0.1132], ["Mg", 0.2635, 0.1409, 0.1759], ["Mg", 0.1763, 0.8013, 0.2973], ["Mg", 0.9732, 0.9671, 0.4909], ["Mg", 0.5117, 0.9822, 0.5659], ["Mg", 0.9013, 0.1148, 0.2899], ["Mg", 0.2233, 0.7313, 0.7736], ["Mg", 0.3812, 0.5303, 0.9224], ["O", 0.9957, 0.1217, 0.4328], ["Mg", 0.3016, 0.1262, 0.7047], ["Mg", 0.3966, 0.1298, 0.3923], ["Mg", 0.5934, 0.7608, 0.1909], ["O", 0.6869, 0.8495, 0.9378], ["Mg", 0.9771, 0.3391, 0.1285], ["O", 0.2775, 0.0524, 0.0243], ["Mg", 0.2672, 0.7226, 0.0424], ["Mg", 0.8545, 0.9321, 0.9535], ["Mg", 0.2604, 0.9137, 0.5229], ["Mg", 0.1625, 0.0826, 0.9026], ["Mg", 0.4528, 0.3362, 0.2215], ["O", 0.3588, 0.258, 0.0976], ["O", 0.716, 0.2818, 0.498], ["O", 0.8623, 0.5915, 0.662], ["Mg", 0.8006, 0.2876, 0.6422], ["Mg", 0.8604, 0.5648, 0.4993], ["O", 0.7957, 0.4617, 0.3768], ["O", 0.2293, 0.003, 0.78], ["O", 0.2847, 0.7901, 0.6329], ["N", 0.1958, 0.5512, 0.7038], ["Mg", 0.6629, 0.1303, 0.4609], ["Mg", 0.0116, 0.1777, 0.6083], ["Mg", 0.5886, 0.3875, 0.6049], ["Mg", 0.5304, 0.5363, 0.1051], ["O", 0.8175, 0.9086, 0.436], ["O", 0.9709, 0.4303, 0.8537], ["Mg", 0.3872, 0.4563, 0.4539], ["Mg", 0.2132, 0.3537, 0.3083], ["O", 0.2414, 0.1971, 0.3418], ["Mg", 0.0394, 0.5991, 0.3218], ["O", 0.447, 0.1822, 0.8275], ["Mg", 0.6401, 0.5693, 0.369], ["N", 0.8091, 0.3191, 0.0323], ["Mg", 0.3936, 0.9486, 0.1012], ["Mg", 0.7185, 0.8181, 0.5403], ["O", 0.545, 0.9122, 0.1924], ["N", 0.035, 0.9599, 0.9389], ["O", 0.1881, 0.6286, 0.2533], ["O", 0.5508, 0.0073, 0.4056], ["Mg", 0.8314, 0.4845, 0.7707], ["Mg", 0.3857, 0.558, 0.6748], ["Mg", 0.656, 0.9046, 0.7929], ["Mg", 0.9909, 0.6687, 0.1132], ["O", 0.2464, 0.4203, 0.902], ["O", 0.0837, 0.2143, 0.9654], ["O", 0.5601, 0.462, 0.4683], ["Mg", 0.259, 0.3821, 0.736], ["Mg", 0.4559, 0.724, 0.4472], ["Mg", 0.694, 0.9453, 0.313], ["O", 0.4277, 0.4003, 0.6837], ["Mg", 0.5129, 0.3329, 0.8113], ["O", 0.7769, 0.863, 0.6974], ["Mg", 0.0351, 0.6264, 0.6571], ["O", 0.7273, 0.1101, 0.3028], ["O", 0.5146, 0.2357, 0.3381], ["Mg", 0.6504, 0.0046, 0.0222], ["Mg", 0.2373, 0.2286, 0.5199], ["O", 0.5149, 0.6674, 0.3019], ["O", 0.7211, 0.0614, 0.855], ["O", 0.3746, 0.6036, 0.518], ["N", 0.3446, 0.078, 0.5444], ["O", 0.4865, 0.9846, 0.9723], ["Mg", 0.6288, 0.3383, 0.0513], ["N", 0.0414, 0.7627, 0.7591], ["Mg", 0.1326, 0.0659, 0.3516], ["O", 0.5268, 0.4379, 0.9495], ["Mg", 0.8648, 0.7376, 0.7352], ["Mg", 0.1174, 0.5265, 0.864], ["N", 0.6871, 0.3671, 0.7534], ["O", 0.5966, 0.1698, 0.0862], ["Mg", 0.5094, 0.7619, 0.9297], ["Mg", 0.9925, 0.095, 0.0497], ["Mg", 0.0661, 0.9309, 0.7549], ["N", 0.614, 0.4269, 0.2023], ["O", 0.3576, 0.5836, 0.084], ["O", 0.2573, 0.8464, 0.1513], ["O", 0.3572, 0.4443, 0.2913], ["O", 0.9339, 0.5157, 0.1505], ["O", 0.1185, 0.919, 0.4179], ["O", 0.7786, 0.5812, 0.9003], ["O", 0.9773, 0.0167, 0.6458], ["Mg", 0.8713, 0.3212, 0.4194], ["Mg", 0.455, 0.7802, 0.6812], ["O", 0.2279, 0.3825, 0.4752], ["Mg", 0.0383, 0.2825, 0.8163], ["Mg", 0.7446, 0.7114, 0.9961], ["Mg", 0.4358, 0.1456, 0.9953], ["O", 0.7533, 0.6793, 0.4517], ["Mg", 0.0355, 0.7771, 0.9258], ["O", 0.7516, 0.8089, 0.2313]]}, "run_times": ["r²SCAN and HSE06 on the channel's crystal in our DFT code (8 atoms): 8 s on 16 vCPUs (Intel Xeon).", "melt, quench and vibrations of the glass with PET-MAD, 6 runs (136 atoms): 2,658 to 3,147 s each on 4 vCPUs (AMD EPYC).", "r²SCAN relaxation of the glass in our DFT code, 6 runs (136 atoms): 67 to 724 s each on 16 vCPUs (AMD EPYC, Intel Xeon).", "levels of the glass in our DFT code, once with HSE06 and twice with dielectric-dependent PBE0, 6 runs (136 atoms): 313 to 885 s each on 16 vCPUs (AMD EPYC, Intel Xeon).", "melt and quench of the insulator on the channel with PET-MAD, 10 runs (307 atoms): 848 to 2,394 s each on 16 vCPUs (AMD EPYC, Intel Xeon).", "r²SCAN relaxation of the stack in our DFT code, 10 runs (403 atoms): 237 to 652 s each on 16 vCPUs (AMD EPYC, Intel Xeon)."]}